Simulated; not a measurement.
{"formula": "Ta2CrFe", "space_group": "Cmcm", "property": "plasma frequency and Fermi velocity", "method": {"name": "r²SCAN", "program": "The DFT code and BoltzTraP2 26.3.1", "known_error": "In our tests on 28 metals, its plasma frequencies missed the measured ones by 13% in the median and were mostly too high, most of all in the magnets Fe and FeSn, at 1.7 and 2.6 times the measured."}, "notes": ["BoltzTraP2 interpolated the bands from 9936 irreducible k-points. The sums over the Fermi surface are at 300 K, without spin–orbit coupling, averaged over magnetic domains. The plasma frequency is Drude's, unscreened. All electrons are taken to have one mean free path λ, which isn't calculated. Correlations that make electrons heavier are left out.", "These are the figures of the magnetic order that is given, and can change much with that order.", "The remaining notes are on the crystal's structure and ground state.", "r²SCAN puts the magnetic metals Cr, Fe and Co too low in energy beside many of their compounds, so one that has been made can seem unstable, most of all where that element is among its competing phases.", "r²SCAN can give a metal moments that are too large, or that the real one lacks, and can choose the wrong order."], "caution": "The crystal's structure or ground state is in some doubt; see the notes after the results.", "values": {"plasma_frequency_eV": 2.63, "rms_fermi_velocity_1e5_m_per_s": 2.13, "resistivity_times_mean_free_path_1e-16_ohm_m2": 16.7, "lowest_plasma_frequency_eV": 2.39, "highest_plasma_frequency_eV": 2.78, "resistivity_times_mean_free_path_along_best_axis_1e-16_ohm_m2": 14.8, "resistivity_times_mean_free_path_along_worst_axis_1e-16_ohm_m2": 19.4, "spin_polarisation_of_current_percent": 1}, "structure": {"cell": {"a": 7.987, "b": 6.186, "c": 4.8}, "sites": [["Ta", "8g", 0.1953, 0.3522, 0.25], ["Cr", "4a", 0, 0, 0], ["Fe", "4c", 0, 0.6593, 0.25]], "relaxed_in": "r²SCAN", "starting_structure": "a calculated one from the Open Quantum Materials Database"}, "ground_state": {"method": "r²SCAN", "program": "dft", "energy_above_hull_meV_per_atom": 142, "magnetic_order": "ferrimagnetic"}, "notes_on_the_results": {"notes": ["The plasma frequency is 2.78 eV along b, 2.70 along c and 2.39 along a, with a root mean square of 2.63.", "The resistivity times λ is 14.8 × 10⁻¹⁶ Ω m² along b, 16.5 along c and 19.4 along a, with a harmonic mean of 16.7.", "The mean plasma frequency is 1.87 eV for the majority spin and 1.84 eV for the minority spin, which add in squares. In these sums the two spins have 0.47 and 0.39 states per eV and atom, with root-mean-square velocities of 2.05 and 2.22 × 10⁵ m/s. With one relaxation time, the current's spin polarisation is 1%, in favour of the majority spin.", "The remaining notes are on the crystal's structure and ground state.", "Another structure of this formula, one from the Materials Project in space group Fm-3m, lies 88 meV per atom below the crystal.", "In its magnetic order, a distortion strains the crystal by up to 0.6% and shifts atoms by up to 0.01 Å, which is averaged out in the structure that is given."]}, "run_times": {"this_property": ["r²SCAN single point with band energies, 29 runs (8 atoms, 768 k-points, spin-polarised): from 31 s (bands at 663 k-points) to 95 s (bands at 592 k-points) on 16 vCPUs, summing to 25 min.", "BoltzTraP2, band interpolation and Boltzmann transport, 3 runs (8 atoms, 13 bands): from 7 s (185 irreducible k-points) to 12 s (1,288 irreducible k-points) on 4 vCPUs (AMD EPYC), summing to 26 s.", "BoltzTraP2, band interpolation and Boltzmann transport, 2 runs (8 atoms, 13 bands): 32 s (3,555 irreducible k-points) and 4.4 min (9,936 irreducible k-points) on 32 vCPUs (Intel Xeon).", "Together these used 9.3 vCPU-hours."]}}